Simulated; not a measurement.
{"formula": "Y2Cr2O7", "space_group": "C2/m", "property": "band gap", "method": {"name": "HSE06, without phonons or spin–orbit coupling", "program": "dft", "known_error": "In our tests on 44 magnetic insulators of 3d metals, HSE06 missed the measured gap, mostly an edge of absorption, by 0.7 eV on average, and was usually too wide."}, "notes": ["Whether the gap is direct is judged in the zone of the magnetic cell, which is twice as large as the crystal's primitive cell and folds its bands.", "Excitations within a partly filled d shell can absorb light far below this gap.", "The remaining notes are on the crystal's structure and ground state.", "r²SCAN+U can choose the wrong magnetic order, or give one to a crystal that really has none."], "values": {"band_gap_eV": 3.57, "gap_type": "direct", "least_direct_gap_eV": 3.57, "sizes_of_the_largest_moments_within_atomic_spheres_μB": {"Cr": 1.53}}, "structure": {"cell": {"a": 6.769, "b": 9.311, "c": 5.052, "beta": 101.22}, "sites": [["Y", "4g", 0, 0.3083, 0], ["Cr", "4i", 0.2393, 0, 0.4044], ["O", "2c", 0, 0, 0.5], ["O", "4i", 0.4112, 0, 0.7214], ["O", "8j", 0.234, 0.1592, 0.2114]], "relaxed_in": "r²SCAN+U (U = 1 eV on Cr)", "starting_structure": "a calculated one from the Alexandria database"}, "ground_state": {"method": "r²SCAN+U", "program": "dft", "energy_above_hull_meV_per_atom": 107, "band_gap_eV": 2.05, "magnetic_order": "antiferromagnetic"}, "notes_on_the_results": {"notes": ["The remaining notes are on the crystal's structure and ground state.", "Another structure of this formula, one built by analogy with a form of Y₂Mn₂O₇, in space group I4_1/a, lies 69 meV per atom below the crystal."]}, "run_times": {"this_property": ["HSE06 single point with band energies (22 atoms, 24 k-points, bands at 9 k-points, spin-polarised): 56 s on 16 vCPUs (Intel Xeon)."]}}